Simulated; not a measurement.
{"formula": "VSbO4", "space_group": "I4_1md", "property": "electronic permittivity and Born charges", "method": {"name": "HSE06 perturbation theory, with the ions held, on the structure from r²SCAN, in its magnetic order", "program": "dft", "known_error": "In our tests of HSE06 on 15 magnetic insulators, beside four in which it gave no value or didn't finish, the electronic permittivity was typically 6% from the measured one, and no crystal's mean error was much over 10%, except in two compounds of Eu, whose values were 20 and 51% too high."}, "notes": ["The indices and the reflectance, at normal incidence, hold well below the gap and above the vibrations, and the polarisability is by Clausius and Mossotti's relation. A single permittivity is a mean over directions, and the single index and the reflectance follow from the mean electronic permittivity. The principal indices are listed lowest first, and the birefringence is their spread.", "Tensors have x along a and y in the plane of a and b, and a Born tensor is that of the atom at its site's listed position, with a row for each direction of the field. An element's sites are numbered in the structure's order.", "The structure's stability wasn't tested in HSE06.", "The values leave out spin–orbit coupling.", "The remaining notes are on the crystal's structure and ground state.", "r²SCAN can choose the wrong magnetic order, or give one to a crystal that really has none."], "caution": "Some of these results are doubtful; see the notes after them.", "structure": {"cell": {"a": 6.517, "c": 6.215}, "sites": [["V", "4a", 0, 0, 0], ["Sb", "4a", 0, 0, 0.4862], ["O", "8b", 0, 0.1923, 0.7371], ["O", "8b", 0, 0.1983, 0.2463]], "relaxed_in": "r²SCAN", "starting_structure": "a calculated one from the Materials Project"}, "values": {"electronic_permittivity": 4.57, "refractive_index": 2.14, "principal_refractive_indices": [2.106, 2.106, 2.203], "birefringence": 0.097, "reflectance_below_the_gap": 0.132, "electronic_polarisability_Å3_per_formula_unit": 8.56, "electronic_permittivity_tensor": [[4.43, 0, 0], [0, 4.43, 0], [0, 0, 4.85]], "born_charges_e": [{"site": "V", "mean": 3.65, "tensor": [[4.63, 0, 0], [0, 2.7, 0], [0, 0, 3.62]]}, {"site": "Sb", "mean": 5.06, "tensor": [[5.45, 0, 0], [0, 4.73, 0], [0, 0, 5.0]]}, {"site": "O1", "mean": -2.2, "tensor": [[-1.31, 0, 0], [0, -2.91, -0.11], [0, 0.07, -2.37]]}, {"site": "O2", "mean": -2.16, "tensor": [[-1.26, 0, 0], [0, -3.28, -0.15], [0, -0.25, -1.94]]}]}, "ground_state": {"method": "r²SCAN", "program": "dft", "energy_above_hull_meV_per_atom": 0, "magnetic_order": "ferromagnetic"}, "notes_on_the_results": {"notes": ["Where the gap without exact exchange is narrow or closed, as it is here, HSE06's electronic permittivity can be far off.", "The remaining notes are on the crystal's structure and ground state.", "The gap depends on the magnetic order: on the k-points of the final runs in r²SCAN, an order with opposed spins at +2.3 meV per V has a gap about 0.3 eV wider than the given order's.", "Without a U, the gap in r²SCAN of a compound with moments on an open d shell can be several times too narrow."]}, "run_times": {"this_property": ["HSE06 single point (12 atoms, 4×4×4 k-mesh, spin-polarised): 40 s on 16 vCPUs (AMD EPYC).", "HSE06 DFPT permittivity and Born charges with their ground state (12 atoms, 4×4×4 k-mesh, 4×4×4 k-mesh for the field's response in a reduced basis, 8×8×8 k-mesh for the sum of the electric susceptibility, 3×3×3 k-mesh for the exact exchange in that response, spin-polarised): 21 min on 32 vCPUs (AMD EPYC).", "Together these used 11 vCPU-hours."]}}